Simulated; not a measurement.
{"formula": "K5Cl4F", "space_group": "I4/mmm", "property": "relaxed structure and formation energy", "method": {"name": "r²SCAN+rVV10", "program": "dft"}, "notes": ["A learned potential took the relaxation's first steps, and DFT finished it. No distortion of lower symmetry was looked for, except any that an order of spins or orbitals brings, so the crystal may be unstable against one.", "The hull is built from a list of measured and predicted phases of these elements, in the same method. Most of those were relaxed by a learned potential and then loosely by DFT, which in a few left the potential's cell as it was.", "A label such as K1 counts that element's sites, in the structure's order.", "The formation energy is relative to bcc K, Cl₂ molecules and F₂ molecules.", "Our list of phases has no other structure of this formula, so none was compared.", "The gap of a halide in r²SCAN+rVV10 is typically 25 to 35% too narrow, by our tests."], "values": {"formation_energy_eV_per_atom": -2.375, "energy_above_hull_meV_per_atom": 49, "cohesive_energy_eV_per_atom": 3.45, "band_gap_eV": 5.45, "gap_is_direct": true, "least_direct_gap_eV": 5.45, "density_g_per_cm3": 2.09, "volume_Å3_per_atom": 28.29, "magnetic_order": "none", "dimensions_of_bonding": 3, "is_polar": false, "nearest_neighbours_Å": {"K–F": 2.72, "K–Cl": 2.95}, "neighbours": {"K1": "2 Cl at 2.95 Å and 4 F at 3.06 Å [KCl₂F₄ octahedron, uneven bonds]", "K2": "6 Cl (4 at 3.06, 1 at 3.08 and 1 at 3.13 Å) [KCl₆ octahedron]", "K3": "1 F at 2.72 Å and 5 Cl (4 at 3.07 and 1 at 3.21 Å) [KFCl₅ octahedron, angles 86 to 94°]", "Cl1": "6 K (1 at 2.95, 4 at 3.07 and 1 at 3.08 Å)", "Cl2": "6 K (4 at 3.06, 1 at 3.13 and 1 at 3.21 Å)", "F": "6 K (2 at 2.72 and 4 at 3.06 Å, the nearest two 180° apart)"}, "lowest_mixture_of_other_formulas": [{"formula": "KCl", "space_group": "Fm-3m", "share_of_atoms": 0.8, "formation_energy_eV_per_atom": -2.288, "structure_is_from": "the Materials Project"}, {"formula": "KF", "space_group": "Fm-3m", "share_of_atoms": 0.2, "formation_energy_eV_per_atom": -2.967, "structure_is_from": "the Materials Project"}], "energy_above_that_mixture_meV_per_atom": 49}, "structure": {"cell": {"a": 4.331, "c": 30.168}, "sites": [["K", "2a", 0, 0, 0], ["K", "4e", 0, 0, 0.1997], ["K", "4e", 0, 0, 0.4098], ["Cl", "4e", 0, 0, 0.0978], ["Cl", "4e", 0, 0, 0.3035], ["F", "2b", 0, 0, 0.5]], "relaxed_in": "r²SCAN+rVV10", "before_relaxation": {"source": "a calculated one from the Alexandria database", "space_group": "I4/mmm", "cell": {"a": 4.426, "c": 30.862}, "sites": [["K", "2a", 0, 0, 0], ["K", "4e", 0, 0, 0.1984], ["K", "4e", 0, 0, 0.4113], ["Cl", "4e", 0, 0, 0.0972], ["Cl", "4e", 0, 0, 0.3022], ["F", "2b", 0, 0, 0.5]]}}, "notes_on_the_results": {"notes": ["The relaxed crystal is itself among the listed phases, one from Alexandria.", "No moments survive from a start with parallel spins.", "The band gap is direct, at Γ."], "on_the_method": {"known_error": "On compounds with a large volume per atom in our tests, it missed measured formation enthalpies by 0.06 eV per atom and volumes by 1.7% on average. Its competing phases and elements may have used any of our builds. Put on one zero, their energies agreed within 0.13 meV per atom in nine of ten, but about one magnetic run in fifty ended in another state."}}, "run_times": {"relaxation_and_ground_state": ["The learned potential PET-MAD, first guess at the structure, which DFT may not use (10 atoms): 14 s on 4 vCPUs (Intel Xeon).", "r²SCAN+rVV10 single point, 2 runs (10 atoms): 9 s (49 k-points, spin-polarised) and 15 s (144 k-points) on 4 vCPUs (Intel Xeon).", "r²SCAN+rVV10 relaxation (10 atoms, 49 k-points, 4 steps): 16 s on 4 vCPUs (Intel Xeon).", "r²SCAN+rVV10 single point with band energies, 2 runs (10 atoms, 49 k-points): 4 s (bands at 3 k-points) and 19 s (bands at 33 k-points) on 4 vCPUs (Intel Xeon).", "Together these used 5.1 vCPU-minutes."]}}